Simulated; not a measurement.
{"formula": "Ni8FeS8", "space_group": "Fm-3m", "property": "band gap", "method": {"name": "HSE06, without phonons or spin–orbit coupling", "program": "dft", "known_error": "In our tests HSE06 left no gap in two magnets that are measured to have one of about 1 eV or more."}, "notes": ["The calculation keeps the crystal's symmetry, so it could miss a gap that needs orbitals or charges to order, or atoms to pair.", "The remaining notes are on the crystal's structure and ground state.", "r²SCAN can give a metal moments that are too large, or that the real one lacks, and can choose the wrong order."], "caution": "Some of these results are doubtful; see the notes after them.", "structure": {"cell": {"a": 9.995}, "sites": [["Ni", "32f", 0.3734, 0.3734, 0.3734], ["Fe", "4a", 0, 0, 0], ["S", "8c", 0.25, 0.25, 0.25], ["S", "24e", 0.2423, 0, 0]], "relaxed_in": "r²SCAN", "starting_structure": "a guess, made by putting other elements into another crystal's structure, and relaxing or resizing it with learned potentials"}, "values": {"band_gap_eV": 0.0}, "ground_state": {"method": "r²SCAN", "program": "dft", "energy_above_hull_meV_per_atom": 20, "band_gap_eV": 0.0, "magnetic_order": "antiferromagnetic"}, "notes_on_the_results": {"notes": ["The moments change markedly in HSE06: one on Ni is 1.07 μB, against 0.14 μB in r²SCAN."]}, "run_times": {"this_property": ["HSE06 single point with band energies, 2 runs (34 atoms, 32 k-points, bands at 5 k-points, spin-polarised): 79 to 90 s each on 32 vCPUs (AMD EPYC).", "PBEsol+U single point, 2 runs (34 atoms, 4 k-points, spin-polarised): 14 to 18 s each on 4 vCPUs (AMD EPYC).", "PBEsol+U search for the lowest filling of the orbitals (34 atoms, 4 k-points, spin-polarised, light settings): 6.6 min on 4 vCPUs (Intel Xeon).", "Together these used 2.0 vCPU-hours."]}}